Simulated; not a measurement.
{"formula": "HgCdF5", "space_group": "C2/c", "property": "orbital make-up of the electronic states", "method": {"name": "r²SCAN, with Löwdin's projections of the states", "program": "our DFT code", "known_error": "In our tests on 61 crystals, our DFT code and VASP agreed within 0.05 eV on a centre and 1 point on a share nine times in ten, but another choice of orbitals often changes a share by 10 to 60% of itself, and typically moves a centre by 0.1 eV, or by 0.3 for an early metal's d and 0.7 for a metal's p."}, "notes": ["Our DFT code projects the states on free atoms' orbitals, made orthogonal by Löwdin's method, and our own script averages over energy, so counts and shares are approximate.", "A shell's centre is the mean energy of the middle 80% of its filled states, over all its element's atoms, and its marks are the means around their 10% and 90% points. Its count includes its share of the bonds, so a formally empty shell has one too.", "What a shell has below the lowest energy that is counted, as in the 2s bands of N, O and F, is left out, so its count can be short.", "In our tests against measurement (in arXiv:1505.05245 and arXiv:2007.11150), r²SCAN put the d states of Zn and Cd 1.6 to 3.2 eV too high.", "Energies are from the valence-band top, and states are counted down to −12 eV, or −17 for Hg 5d and Cd 4d. A shell may have gaps between its marks, so its centre is a mean and needn't be a level. Weight in a distant band can pull a mark far out, and the centre too.", "The shares of the highest filled and the lowest empty state are means over any states that are degenerate with them. Those within 0.3 eV can differ, since a flatter band nearby can outweigh that state.", "The rest of the states lies in shells that aren't named, such as most elements' outer s, or in no orbital, as between the atoms. Most metals' empty p shells aren't projected on, so their neighbours' counts and shares take in part of that weight.", "These states are calculated without spin–orbit coupling, which would split Hg 5d.", "The remaining notes are on the crystal's structure and ground state.", "r²SCAN can choose the wrong magnetic order, or give one to a crystal that really has none."], "caution": "The crystal's structure or ground state is in some doubt; see the notes after the results.", "values": {"filled_shells": {"Hg 5d": {"electrons_per_atom": 9.5, "centre_eV": -4.86, "lower_mark_eV": -6.4, "upper_mark_eV": -1.4}, "Cd 4d": {"electrons_per_atom": 9.9, "centre_eV": -5.62, "lower_mark_eV": -6.5, "upper_mark_eV": -3.3}, "F 2p": {"electrons_per_atom": 5.7, "centre_eV": -2.47, "lower_mark_eV": -5.5, "upper_mark_eV": -1.3}}, "shares_within_0.3_eV_of_the_valence_band_top_percent": {"F 2p": 67, "Hg 5d": 28, "Cd 4d": 4, "the rest": 2}, "shares_within_0.3_eV_of_the_conduction_band_bottom_percent": {"F 2p": 61, "Hg 5d": 32, "Cd 4d": 3, "the rest": 3}, "shares_of_the_highest_filled_state_percent": {"F 2p": 69, "Hg 5d": 26, "Cd 4d": 3, "the rest": 1}, "shares_of_the_lowest_empty_state_percent": {"F 2p": 58, "Hg 5d": 36, "Cd 4d": 2, "the rest": 4}}, "structure": {"cell": {"a": 9.396, "b": 6.748, "c": 8.28, "beta": 116.35}, "sites": [["Hg", "4a", 0, 0, 0], ["Cd", "4e", 0, 0.4701, 0.25], ["F", "4e", 0, 0.1518, 0.25], ["F", "8f", 0.013, 0.3127, 0.9563], ["F", "8f", 0.2431, 0.0208, 0.6327]], "relaxed_in": "r²SCAN", "starting_structure": "a calculated one from the Alexandria database"}, "ground_state": {"method": "r²SCAN", "program": "our DFT code", "energy_above_hull_meV_per_atom": 84, "magnetic_order": "antiferromagnetic"}, "notes_on_the_results": {"notes": ["The remaining notes are on the crystal's structure and ground state.", "The ground state's band edges weren't searched for again with spin–orbit coupling, so its gap with that may be too wide.", "In r²SCAN, a gap as narrow as this crystal's is often half the real one, or less."]}, "run_times": {"this_property": ["Our DFT code, r²SCAN single point with density of states (28 atoms, 100 k-points, 486-point k-mesh for the density of states, spin-polarised): 3.7 min on 16 vCPUs (Intel Xeon)."]}}